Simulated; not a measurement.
{"formula": "Sc2SeS2", "space_group": "Immm", "property": "point defect", "of": {"defect": "Mg on Sc's site"}, "method": {"name": "DD-RSH-CAM supercell at one k-point, with the atoms held where r²SCAN left them after a search in PBEsol, and corrected for its size", "program": "VASP 6.6.1, with our DFT code for the band gap and the permittivities, and pydefect 0.10.1 for the correction", "known_error": "Four deep acceptors' levels were 0.4 to 1.2 eV deeper than measured."}, "notes": ["Charges from +3 to −1 were calculated, in a supercell of 50 atoms whose images lie 10.9 Å apart. There, at one mean-value k-point, away from Γ, VASP relaxed 16 defect structures with PBEsol, and then, with r²SCAN, the best at each charge that the defect held. A relaxation stops, often at its first step in the second functional, once it is predicted to gain under 4 meV more in the first or 8 meV in the second, and that gain is counted. One that runs out of steps may have up to 50 meV left. The size correction (after Kumagai and Oba) uses a static permittivity of 15 to 22 by axis.", "This Mg has no valence electron left to give once the defect's charge is −1, so at +1 the further holes are on the host's atoms. Only the nearest neighbours are listed, so longer bonds may be left out.", "The remaining notes are on the crystal's structure and ground state.", "The gap in r²SCAN is typically 20 to 30% too narrow, by our tests."], "caution": "Some of these results are doubtful; see the notes after them.", "structure": {"cell": {"a": 3.765, "b": 5.112, "c": 11.86}, "sites": [["Sc", "4i", 0, 0, 0.1631], ["Se", "2b", 0, 0.5, 0.5], ["S", "4j", 0.5, 0, 0.3098]], "relaxed_in": "r²SCAN", "starting_structure": "a calculated one, made by putting other elements into a structure from the Materials Project or the Crystallography Open Database and relaxing it with the learned potential PET-OMat"}, "values": {"host_band_gap_eV": 2.45, "stable_charges": [1, -1], "further_charges_may_be_stable": true, "transition_levels": [{"charges": "+1/-1", "above_valence_band_eV": 0.29, "below_conduction_band_eV": 2.17}]}, "ground_state": {"method": "r²SCAN", "program": "our DFT code", "energy_above_hull_meV_per_atom": 13, "magnetic_order": "none"}, "notes_on_the_results": {"notes": ["VASP then ran DD-RSH-CAM on three of the defect's structures and on the perfect cell, with the atoms held. Those are the states that were stable in r²SCAN or might become so, and the hybrid hasn't tested any other charge. The valence-band top is the perfect cell's highest level, moved by r²SCAN's step from its k-point to the true top, and the gap of 2.5 eV is DD-RSH-CAM's by our DFT code. DD-RSH-CAM's share of exact exchange falls from 100% at short range to 13% at long range, which is the inverse of the crystal's electronic permittivity, and is half way between at 0.4 Å.", "As the Fermi level rises through the gap, the defect's charge goes from +1 to −1. (+1/−1) lies 0.29 eV above the valence-band top and 2.17 eV below the conduction-band bottom. It takes more than one electron at once, but there the charge 0 lies 0.05 eV higher, so near that a negative U isn't shown.", "Counting from the valence-band top, the study from r²SCAN's energies, in HSE06's gap of 2.1 eV, has (0/−1) at 0.19 eV. That puts (0/−1) 1.93 eV below HSE06's conduction-band bottom. That study's energy at a charge of 0 isn't plain r²SCAN's, whose self-interaction tends to spread a carrier. The trapped hole's energy is taken from its orbital, as calculated in the same structure without that carrier.", "At a charge of −1, it has 4 S at 2.59 Å and 2 Se at 2.75 Å, where Sc had 4 S at 2.57 Å and 2 Se at 2.70 Å. At a charge of +1, it has 2 Se at 2.60 Å and 4 S at 2.60 to 2.67 Å, where Sc had 4 S at 2.57 Å and 2 Se at 2.70 Å, and 2 S atoms have moved 0.9 Å off their sites, and two S have formed a bond of 2.11 Å.", "No starting structure put a second hole into the first one's distortion, so a state with two may lie lower than any here, which would deepen its level or add one."]}, "run_times": {"this_property": ["Our DFT code, r²SCAN DFPT permittivity and Born charges with their ground state (5 atoms, 144 k-points, further k-points of its own for the field's response): 41 s on 4 vCPUs (AMD EPYC).", "Our DFT code, RPA@r²SCAN dielectric matrix at one q-point with its ground state (5 atoms, 9 k-points, 1,025 empty bands, 150 eV screening cutoff): 12 s on 16 vCPUs (AMD EPYC).", "Our DFT code, DD-RSH-CAM single point (5 atoms, 72 k-points): 23 s on 16 vCPUs (AMD EPYC).", "Our DFT code, DD-RSH-CAM's screened stand-in single point with band energies (5 atoms, 72 k-points, bands at 3 k-points): 28 s on 16 vCPUs (AMD EPYC).", "Our DFT code, r²SCAN single point (5 atoms, 72 k-points): 5 s on 4 vCPUs (AMD EPYC).", "Our DFT code, HSE06 single point with band energies (5 atoms, 72 k-points, bands at 3 k-points): 80 s on 16 vCPUs (AMD EPYC).", "Our DFT code, r²SCAN single point with band energies (5 atoms, 243 k-points, bands at 4 k-points): 9 s on 4 vCPUs (AMD EPYC).", "Our DFT code, r²SCAN DFPT Γ-point phonons, permittivity and Born charges with their ground state (5 atoms, 144 k-points, further k-points of its own for the field's response): 17 s on 16 vCPUs (AMD EPYC).", "pydefect, finite-size charge corrections, 26 runs: 2 to 3 s each on 4 vCPUs (AMD EPYC), summing to 61 s.", "Its runs, timed or not, include those on the perfect crystal, and the semilocal search for the defect's structures."]}}